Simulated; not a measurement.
{"formula": "Y(CO3)2", "space_group": "I-42d", "property": "orbital make-up of the electronic states", "method": {"name": "r²SCAN, with Löwdin's projections of the states", "program": "our DFT code", "known_error": "In our tests on 61 crystals, our DFT code and VASP agreed within 0.05 eV on a centre and 1 point on a share nine times in ten, but another choice of orbitals often changes a share by 10 to 60% of itself, and typically moves a centre by 0.1 eV, or by 0.3 for an early metal's d and 0.7 for a metal's p."}, "notes": ["Our DFT code projects the states on free atoms' orbitals, made orthogonal by Löwdin's method, and our own script averages over energy, so counts and shares are approximate.", "A shell's centre is the mean energy of the middle 80% of its filled states, over all its element's atoms, and its marks are the means around their 10% and 90% points. Its count includes its share of the bonds, so a formally empty shell has one too.", "What a shell has below the lowest energy that is counted, as in the 2s bands of N, O and F, is left out, so its count can be short.", "Energies are from the Fermi level, and states are counted down to −12 eV. A shell may have gaps between its marks, so its centre is a mean and needn't be a level. Weight in a distant band can pull a mark far out, and the centre too.", "Densities of states are of both spins, and are converged to about 5%, except beside narrow peaks and in dips. Those at the Fermi level are averaged over about 0.1 eV, so beside a steep edge they take in its tail.", "The rest of the states lies in shells that aren't named, such as most elements' outer s, or in no orbital, as between the atoms. Most metals' empty p shells aren't projected on, so their neighbours' counts and shares take in part of that weight.", "The d shell of Y is wide enough to take in part of the neighbours' states, so its weight in the filled states and at the Fermi level can be too high.", "The remaining notes are on the crystal's structure and ground state.", "Without a U, r²SCAN can turn an insulating oxide or halide with moments into a metal.", "r²SCAN can give a metal moments that are too large, or that the real one lacks, and can choose the wrong order."], "caution": "The crystal's structure or ground state is in some doubt; see the notes after the results.", "structure": {"cell": {"a": 7.811, "c": 6.809}, "sites": [["Y", "4a", 0, 0, 0], ["C", "8d", 0.3127, 0.25, 0.125], ["O", "8d", 0.1482, 0.25, 0.125], ["O", "16e", 0.1058, 0.1436, 0.7291]], "relaxed_in": "r²SCAN", "starting_structure": "a calculated one from the Alexandria database"}, "values": {"filled_shells": {"Y 4d": {"electrons_per_atom": 1.1, "centre_eV": -4.69, "lower_mark_eV": -8.1, "upper_mark_eV": -1.5}, "C 2p": {"electrons_per_atom": 1.3, "centre_eV": -6.01, "lower_mark_eV": -6.8, "upper_mark_eV": -5.2}, "O 2p": {"electrons_per_atom": 4.7, "centre_eV": -3.3, "lower_mark_eV": -7.3, "upper_mark_eV": -0.8}}, "states_at_the_fermi_level_per_eV_per_atom": 0.67, "mean_states_per_eV_per_atom_in_ranges_from_the_fermi_level": {"−1.5 to 0 eV": 0.59, "−0.3 to 0 eV": 0.38, "0 to 0.3 eV": 0.36, "0 to 1.5 eV": 0.072}, "shares_at_the_fermi_level_percent": {"O 2p": 96, "Y 4d": 2, "the rest": 1}, "states_at_the_fermi_level_per_eV_per_atom_of_its_element": {"Y 4d": 0.15, "C 2p": 0.006, "O 2p": 0.97}}, "ground_state": {"method": "r²SCAN", "program": "our DFT code", "energy_above_hull_meV_per_atom": 128, "magnetic_order": "ferromagnetic", "kind_of_order_is_decided_in_this_method": false}, "notes_on_the_results": {"notes": ["Within 1.5 eV of the Fermi level the density of states, per eV and atom and averaged over about 0.1 eV, is highest (1.16) at −0.80 eV. It stays above half of that from −2.33 to −0.68 eV, which reaches beyond those 1.5 eV. Within 1.5 eV of the Fermi level it is lowest (0.000) at the upper end of that range.", "The remaining notes are on the crystal's structure and ground state.", "The magnetic order is undecided, since a rougher run with opposed spins, which are slight within the atomic spheres, ended near or below parallel spins and wasn't followed up."]}, "run_times": {"this_property": ["Our DFT code, r²SCAN single point with density of states (18 atoms, 7×7×7 k-mesh, 13×13×13 k-mesh for the density of states, spin-polarised): 84 s on 16 vCPUs (AMD EPYC)."]}}